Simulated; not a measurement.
{"material": "amorphous Fe₆₃B₁₄Co₁₃Ta₁₀", "nominal_atomic_percent": {"B": 14.0, "Co": 13.0, "Fe": 63.0, "Ta": 10.0}, "how_its_cells_were_made": "The learned potential PET-OMat-S 1.0 cooled 4 melts of about 100 atoms (starting temperature 3900 to 4200 K) at 110 to 120 K/ps, with its pressure corrected to DFT's, to 45% of their starting temperature, and then to 300 K in a few ps. VASP, in r²SCAN at one k-point, with collinear spin from a ferromagnetic start, then relaxed each glass's atoms and volume at 0 K. So fast a quench leaves more disorder than a real glass has, and the composition may really crystallise or unmix.", "cell": "Number 3 of 4. One cell's values scatter about the glass's.", "atoms_in_the_cell": {"B": 13, "Co": 13, "Fe": 62, "Ta": 10}, "structure": {"method": "A learned potential's quench, relaxed in r²SCAN by VASP.", "cubic_cell_side_angstrom": 10.397, "positions_angstrom": {"B": [[8.72, 10.19, 5.9], [7.43, 6.76, 2.16], [4.66, 6.27, 4.63], [5.81, 2.22, 10.38], [0.33, 0.56, 8.48], [1.88, 3.36, 9.03], [2.23, 1.2, 5.32], [4.58, 4.64, 5.31], [1.65, 5.76, 6.69], [4.4, 9.9, 7.83], [7.54, 8.86, 9.49], [4.61, 9.48, 4.44], [1.6, 6.36, 1.49]], "Co": [[3.42, 7.87, 4.52], [7.77, 8.2, 5.69], [4.99, 1.18, 8.74], [3.2, 4.82, 0.94], [1.48, 4.63, 2.74], [9.75, 4.5, 3.75], [3.28, 1.58, 7.19], [7.34, 1.87, 6.0], [1.85, 9.69, 7.96], [0.71, 7.62, 0.02], [6.71, 8.51, 1.28], [4.1, 1.27, 0.69], [10.38, 9.12, 2.2]], "Fe": [[1.63, 2.74, 0.77], [3.15, 9.85, 6.06], [0.71, 10.02, 10.3], [5.53, 3.56, 1.61], [2.48, 5.57, 4.8], [1.09, 2.12, 3.59], [8.39, 6.36, 4.05], [9.54, 2.21, 5.25], [7.38, 7.44, 7.89], [3.85, 6.12, 6.62], [10.13, 1.2, 1.51], [7.36, 2.29, 8.73], [9.62, 6.27, 1.56], [0.73, 4.07, 5.53], [2.13, 8.47, 1.64], [5.45, 8.48, 9.42], [9.57, 0.34, 3.8], [6.4, 0.19, 10.36], [6.31, 5.29, 3.56], [0.7, 6.96, 3.51], [5.93, 1.29, 2.15], [9.89, 8.58, 4.92], [6.44, 5.96, 5.95], [1.27, 7.04, 8.29], [7.51, 5.1, 7.97], [3.43, 7.95, 8.1], [5.27, 6.19, 8.57], [0.52, 0.12, 6.05], [3.05, 3.04, 4.88], [2.93, 5.35, 8.83], [8.22, 2.42, 3.14], [0.91, 5.03, 10.39], [7.85, 2.33, 0.69], [8.01, 0.12, 1.88], [7.87, 4.16, 5.3], [8.8, 0.34, 9.72], [9.03, 8.48, 0.43], [0.59, 4.6, 8.05], [8.79, 4.35, 9.91], [9.45, 6.46, 9.07], [2.26, 1.3, 9.32], [5.13, 0.78, 6.03], [3.14, 7.09, 0.01], [2.84, 3.95, 7.02], [9.9, 3.61, 1.58], [2.15, 0.52, 1.66], [4.11, 4.69, 3.24], [3.29, 6.73, 2.61], [10.26, 2.45, 9.5], [7.42, 6.58, 10.22], [1.02, 2.22, 7.15], [3.98, 3.26, 9.65], [9.09, 3.52, 7.32], [3.32, 9.58, 9.98], [3.36, 2.71, 2.4], [5.97, 7.69, 3.66], [7.68, 4.71, 1.72], [3.87, 0.91, 3.8], [8.34, 8.43, 3.03], [1.54, 7.86, 6.05], [9.12, 1.17, 7.46], [6.3, 4.24, 9.87]], "Ta": [[6.95, 10.13, 7.59], [5.5, 3.53, 7.15], [6.81, 10.25, 4.31], [9.68, 8.88, 7.87], [9.59, 6.25, 6.32], [5.66, 2.8, 4.24], [4.48, 9.3, 2.06], [5.34, 6.29, 1.13], [5.27, 8.27, 6.31], [1.76, 9.66, 3.94]]}}, "density": {"method": "The volume that VASP's r²SCAN gave after the learned potential's quench.", "known_error": "Against 31 measured amorphous metals it was 3% high on average, and its root-mean-square error in a change was 9%.", "g_per_cm3": 9.13}}